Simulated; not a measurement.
{"formula": "C14H22Cl4N2NiO10", "space_group": "P-1", "property": "electric field gradients and quadrupole couplings", "method": {"name": "r²SCAN+rVV10", "program": "our DFT code", "known_error": "In our tests on 74 crystals, none a known magnet or with a U, 83 quadrupole couplings lay typically 10% from the measured ones, but small ones can be far off, and in four salts with nearly degenerate d orbitals Fe's Mössbauer splittings were mostly 1.6 to 3 times too large."}, "notes": ["The gradients are for atoms at rest. Vzz is the tensor's principal value of largest size. A coupling is the size of eQVzz/h, for the isotope's tabulated quadrupole moment Q (Stone, IAEA, INDC(NDS)-0833, 2021). A site's number counts its element's sites in the structure's order.", "The gradient at Ni is less sure than the known error says. In our repeats of gradients over 0.3 × 10²¹ V/m² that passed our other checks, our DFT code's and VASP's sizes differed by over a quarter at 17 of 48 sites of Ni and 12 of 44 of Ir, against 4% of all others.", "The gradients are those of the magnetic state, whose order, uneven filling of the orbitals or slight distortion can give a site a gradient or an asymmetry that the structure's symmetry forbids. Where it makes a site's atoms differ, the largest is given. An NQR line leaves out the hyperfine field of that order, which would split it.", "Our tests had no ²H, and no ¹⁴N in a molecule. Where water or a CH₃, NH₃ or NH₄ group turns, a measured coupling is an average, and can be far smaller.", "The remaining notes are on the crystal's structure and ground state.", "Without a U, the gap in r²SCAN+rVV10 of a compound with moments on an open d shell can be several times too narrow.", "r²SCAN+rVV10 can choose the wrong magnetic order, or give one to a crystal that really has none."], "caution": "Some of these results are doubtful; see the notes after them.", "structure": {"cell": {"a": 5.665, "b": 8.355, "c": 11.782, "alpha": 95.61, "beta": 102.07, "gamma": 100.45}, "sites": [["N", "2i", 0.0271, 0.5596, 0.8254], ["H", "2i", 0.0241, 0.6205, 0.3191], ["H", "2i", 0.0793, 0.946, 0.2226], ["H", "2i", 0.1362, 0.2519, 0.2244], ["H", "2i", 0.1083, 0.3787, 0.9276], ["H", "2i", 0.2608, 0.6457, 0.2412], ["H", "2i", 0.2385, 0.4881, 0.3324], ["H", "2i", 0.3099, 0.9059, 0.1731], ["H", "2i", 0.2824, 0.5825, 0.9846], ["H", "2i", 0.3499, 0.4663, 0.8648], ["H", "2i", 0.3392, 0.155, 0.9222], ["H", "2i", 0.4843, 0.1476, 0.048], ["Ni", "1a", 0, 0, 0], ["C", "2i", 0.01, 0.7156, 0.8402], ["C", "2i", 0.1342, 0.5552, 0.2727], ["C", "2i", 0.2029, 0.4934, 0.9061], ["C", "2i", 0.2556, 0.0602, 0.6901], ["C", "2i", 0.3807, 0.0287, 0.5907], ["C", "2i", 0.4199, 0.1458, 0.517], ["C", "2i", 0.4583, 0.8821, 0.5718], ["O", "2i", 0.0273, 0.0164, 0.6673], ["O", "2i", 0.1473, 0.8211, 0.9211], ["O", "2i", 0.139, 0.9206, 0.1499], ["O", "2i", 0.3258, 0.1633, 1.0051], ["O", "2i", 0.3967, 0.1286, 0.7872], ["Cl", "2i", 0.3033, 0.3211, 0.5332], ["Cl", "2i", 0.3983, 0.7342, 0.6609]], "relaxed_in": "r²SCAN+rVV10", "starting_structure": "a measured one from the Crystallography Open Database"}, "values": {"sites": {"N": {"Vzz_1e21_V_per_m2": -6.81, "asymmetry": 0.08, "isotope": "14N", "quadrupole_coupling_size_MHz": 3.36, "highest_NQR_line_MHz": 2.59}, "H1": {"Vzz_1e21_V_per_m2": 2.7, "asymmetry": 0.08, "isotope": "2H", "quadrupole_coupling_size_MHz": 0.187, "highest_NQR_line_MHz": 0.144}, "H2": {"Vzz_1e21_V_per_m2": 2.55, "asymmetry": 0.17, "isotope": "2H", "quadrupole_coupling_size_MHz": 0.176, "highest_NQR_line_MHz": 0.14}, "H3": {"Vzz_1e21_V_per_m2": 2.58, "asymmetry": 0.09, "isotope": "2H", "quadrupole_coupling_size_MHz": 0.178, "highest_NQR_line_MHz": 0.137}, "H4": {"Vzz_1e21_V_per_m2": 2.67, "asymmetry": 0.07, "isotope": "2H", "quadrupole_coupling_size_MHz": 0.185, "highest_NQR_line_MHz": 0.141}, "H5": {"Vzz_1e21_V_per_m2": 2.66, "asymmetry": 0.08, "isotope": "2H", "quadrupole_coupling_size_MHz": 0.184, "highest_NQR_line_MHz": 0.142}, "H6": {"Vzz_1e21_V_per_m2": 2.75, "asymmetry": 0.09, "isotope": "2H", "quadrupole_coupling_size_MHz": 0.19, "highest_NQR_line_MHz": 0.147}, "H7": {"Vzz_1e21_V_per_m2": 3.26, "asymmetry": 0.14, "isotope": "2H", "quadrupole_coupling_size_MHz": 0.226, "highest_NQR_line_MHz": 0.177}, "H8": {"Vzz_1e21_V_per_m2": 2.79, "asymmetry": 0.07, "isotope": "2H", "quadrupole_coupling_size_MHz": 0.192, "highest_NQR_line_MHz": 0.148}, "H9": {"Vzz_1e21_V_per_m2": 2.72, "asymmetry": 0.08, "isotope": "2H", "quadrupole_coupling_size_MHz": 0.188, "highest_NQR_line_MHz": 0.145}, "H10": {"Vzz_1e21_V_per_m2": 2.94, "asymmetry": 0.15, "isotope": "2H", "quadrupole_coupling_size_MHz": 0.203, "highest_NQR_line_MHz": 0.16}, "H11": {"Vzz_1e21_V_per_m2": 3.89, "asymmetry": 0.09, "isotope": "2H", "quadrupole_coupling_size_MHz": 0.269, "highest_NQR_line_MHz": 0.208}, "Ni": {"Vzz_1e21_V_per_m2": -3.15, "asymmetry": 0.6, "isotope": "61Ni", "quadrupole_coupling_size_MHz": 12.3, "highest_NQR_line_MHz": 6.53}, "C1": {"Vzz_1e21_V_per_m2": 3.53, "asymmetry": 0.63}, "C2": {"Vzz_1e21_V_per_m2": 3.47, "asymmetry": 0.08}, "C3": {"Vzz_1e21_V_per_m2": 3.37, "asymmetry": 0.22}, "C4": {"Vzz_1e21_V_per_m2": 3.41, "asymmetry": 0.15}, "C5": {"Vzz_1e21_V_per_m2": 1.8, "asymmetry": 0.18}, "C6": {"Vzz_1e21_V_per_m2": 2.78, "asymmetry": 0.8}, "C7": {"Vzz_1e21_V_per_m2": 3.05, "asymmetry": 0.71}, "O1": {"Vzz_1e21_V_per_m2": -12.3, "asymmetry": 0.42, "isotope": "17O", "quadrupole_coupling_size_MHz": 7.62, "highest_NQR_line_MHz": 2.21}, "O2": {"Vzz_1e21_V_per_m2": -12.4, "asymmetry": 0.69, "isotope": "17O", "quadrupole_coupling_size_MHz": 7.66, "highest_NQR_line_MHz": 2.13}, "O3": {"Vzz_1e21_V_per_m2": -13.1, "asymmetry": 0.59, "isotope": "17O", "quadrupole_coupling_size_MHz": 8.13, "highest_NQR_line_MHz": 2.3}, "O4": {"Vzz_1e21_V_per_m2": -13.1, "asymmetry": 0.78, "isotope": "17O", "quadrupole_coupling_size_MHz": 8.11, "highest_NQR_line_MHz": 2.23}, "O5": {"Vzz_1e21_V_per_m2": -11.6, "asymmetry": 0.75, "isotope": "17O", "quadrupole_coupling_size_MHz": 7.17, "highest_NQR_line_MHz": 1.98}, "Cl1": {"Vzz_1e21_V_per_m2": 36.4, "asymmetry": 0.11, "Vzz_axis": "towards a neighbouring C", "isotope": "35Cl", "quadrupole_coupling_size_MHz": 71.9, "highest_NQR_line_MHz": 36.0}, "Cl2": {"Vzz_1e21_V_per_m2": 35.8, "asymmetry": 0.14, "Vzz_axis": "towards a neighbouring C", "isotope": "35Cl", "quadrupole_coupling_size_MHz": 70.8, "highest_NQR_line_MHz": 35.5}}}, "ground_state": {"method": "r²SCAN+rVV10", "program": "our DFT code", "energy_above_hull_meV_per_atom": 217, "magnetic_order": "ferromagnetic", "kind_of_order_is_decided_in_this_method": false}, "notes_on_the_results": {"notes": ["By Löwdin's projections, Cl1's p orbital along the axis of Vzz holds 1.26 electrons, and the two across it 1.93 each on average; Cl2's p orbital along the axis of Vzz holds 1.27 electrons, and the two across it 1.93 each on average. These counts move charge from anions to cations, so they compare only between sites with like neighbours, and to about 0.03 electron. In our tests such counts followed large changes of a gradient, but not always those of about 10%.", "Where the asymmetry is near 1, Vzz's sign and axis say little.", "The remaining notes are on the crystal's structure and ground state.", "Its volume ends 6% smaller than in the measured structure from which it began. The calculation leaves out thermal and zero-point expansion.", "The magnetic order is undecided, since the lowest states are too close to rank with confidence."]}, "run_times": {"this_property": ["Our DFT code, r²SCAN+rVV10 single point with electric field gradients (53 atoms, 96 k-points, spin-polarised): 95 s on 16 vCPUs (AMD EPYC).", "Our DFT code, r²SCAN+rVV10 single point (53 atoms, 96 k-points, spin-polarised): 2.1 min on 16 vCPUs (AMD EPYC).", "Together these used 59 vCPU-minutes."]}}